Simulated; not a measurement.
{"formula": "Na3Mn2PuS6", "space_group": "C2/m", "property": "orbital make-up of the electronic states", "method": {"name": "r²SCAN, with Löwdin's projections of the states", "program": "our DFT code", "known_error": "In our tests on 61 crystals, our DFT code and VASP agreed within 0.05 eV on a centre and 1 point on a share nine times in ten, but another choice of orbitals often changes a share by 10 to 60% of itself, and typically moves a centre by 0.1 eV, or by 0.3 for an early metal's d and 0.7 for a metal's p."}, "notes": ["Our DFT code projects the states on free atoms' orbitals, made orthogonal by Löwdin's method, and our own script averages over energy, so counts and shares are approximate.", "A shell's centre is the mean energy of the middle 80% of its filled states, over all its element's atoms, and its marks are the means around their 10% and 90% points. Its count includes its share of the bonds, so a formally empty shell has one too.", "Energies are from the Fermi level, and states are counted down to −12 eV, or −17 for Pu 6d and S 3p. A shell may have gaps between its marks, so its centre is a mean and needn't be a level. Weight in a distant band can pull a mark far out, and the centre too.", "In reality the 5f states of Pu are much changed by spin–orbit coupling and by correlation, which are left out, so their figures are only a rough guide.", "Densities of states are of both spins, and are converged to about 5%, except beside narrow peaks and in dips. Those at the Fermi level are averaged over about 0.1 eV, so beside a steep edge they take in its tail.", "The rest of the states lies in shells that aren't named, such as most elements' outer s, or in no orbital, as between the atoms. Most metals' empty p shells aren't projected on, so their neighbours' counts and shares take in part of that weight.", "The d shell of Pu is wide enough to take in part of the neighbours' states, so its weight in the filled states and at the Fermi level can be too high.", "The remaining notes are on the crystal's structure and ground state.", "A partly filled 5f shell has several states in r²SCAN, and a calculation can end in one that is up to 0.1 eV per atom above the lowest, with another gap and another ranking of the magnetic orders.", "r²SCAN puts the filled 5f levels of plutonium too high and the empty ones too low, which can close a gap, and then makes its magnetic order unreliable.", "Without a U, r²SCAN can turn an insulating sulfide or selenide with moments into a metal, as r²SCAN did GaV₄S₈ in our tests, though most such metals had no gap in HSE06 either.", "r²SCAN can give a metal moments that are too large, or that the real one lacks, and can choose the wrong order."], "caution": "The crystal's structure or ground state is in some doubt; see the notes after the results.", "values": {"filled_shells": {"Mn 3d": {"electrons_per_atom": 5.2, "centre_eV": -3.26, "lower_mark_eV": -4.4, "upper_mark_eV": -1.4}, "Pu 6d": {"electrons_per_atom": 2.4, "centre_eV": null, "lower_mark_eV": null, "upper_mark_eV": -2.2}, "Pu 5f": {"electrons_per_atom": 5.1, "centre_eV": -1.51, "lower_mark_eV": -2.6, "upper_mark_eV": -0.6}, "S 3p": {"electrons_per_atom": 4.9, "centre_eV": -2.83, "lower_mark_eV": -4.4, "upper_mark_eV": -1.2}}, "states_at_the_fermi_level_per_eV_per_atom": 0.24, "mean_states_per_eV_per_atom_in_ranges_from_the_fermi_level": {"−1.5 to 0 eV": 0.42, "−0.3 to 0 eV": 0.37, "0 to 0.3 eV": 0.27, "0 to 1.5 eV": 0.22}, "shares_at_the_fermi_level_percent": {"S 3p": 58, "Mn 3d": 25, "Pu 5f": 12, "Pu 6d": 1, "the rest": 4}, "states_at_the_fermi_level_per_eV_per_atom_of_its_element": {"Mn 3d": 0.36, "Pu 6d": 0.042, "Pu 5f": 0.33, "S 3p": 0.28}}, "structure": {"cell": {"a": 6.435, "b": 11.478, "c": 6.938, "beta": 107.83}, "sites": [["Na", "2a", 0, 0, 0], ["Na", "4g", 0, 0.3343, 0], ["Mn", "4h", 0, 0.1646, 0.5], ["Pu", "2d", 0, 0.5, 0.5], ["S", "4i", 0.2283, 0, 0.7218], ["S", "8j", 0.2533, 0.326, 0.7128]], "relaxed_in": "r²SCAN", "starting_structure": "a calculated one from the Alexandria database"}, "ground_state": {"method": "r²SCAN", "program": "our DFT code", "energy_above_hull_meV_per_atom": 28, "magnetic_order": "ferromagnetic", "kind_of_order_is_decided_in_this_method": false}, "notes_on_the_results": {"notes": ["Part of Pu 6d lies far down, among the s bands, which pull its lower mark down to −12.7 eV, and can pull its centre too, which comes out at −5.63 eV, so neither is given as a value.", "Within 1.5 eV of the Fermi level the density of states, per eV and atom and averaged over about 0.1 eV, is highest (0.75) at the lower end of that range. Unaveraged, it is under 0.002, as in a gap or a very light band, from about +0.98 to +1.53 eV.", "The remaining notes are on the crystal's structure and ground state.", "The ground state's moments on plutonium are the spins alone, without the orbital moments that spin–orbit coupling brings. The real moments on plutonium, and their order, may be quite different, or they may vanish.", "The magnetic order is undecided, since the lowest states are too close to rank with confidence.", "Spin–orbit coupling takes the ground state's density of states at the Fermi level from 0.24 to 0.33 per eV per atom."]}, "run_times": {"this_property": ["Our DFT code, r²SCAN single point with density of states (12 atoms, 294 k-points, 1,440-point k-mesh for the density of states, spin-polarised): 2.1 min on 16 vCPUs (Intel Xeon)."]}}